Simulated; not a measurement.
{"material": "amorphous Hf₅₅Zr₄₅ oxide", "family": "amorphous high-κ oxides", "design": {"base": "Hf", "second": "Zr", "second_percent": 45, "third": null, "third_percent": 0, "fourth": null, "fourth_percent": 0, "nitrogen": 0}, "nominal_atomic_percent": {"Hf": 18.33, "O": 66.67, "Zr": 15.0}, "method": "One cell of this glass, which learned potentials quenched from the melt and DFT then relaxed. One cell's values scatter about the glass's. Springs kept the hot anions from pairing. So fast a quench leaves more disorder than a real glass has, and the composition may really crystallise or unmix. VASP then calculated the cells in r²SCAN+rVV10 at one k-point, without spin. A cell counts as relaxed if no force is over 0.15 eV/Å. A learned potential proposes how the ions follow a strain or a field, and directions in which it slides are pinned. That can leave one cell's modulus a fifth too high. The moduli are Voigt's averages, an upper bound. Neighbours are counted within 1.32 times the cation's usual distance to its three nearest anions, and their means are over the cations. The mean bond length averages each kind of bond's median. The formation energy is from the elements' crystals and molecules, whose runs had their own cutoff and k-meshes, with no correction. The electrons' responses are plain r²SCAN's. The spectrum is of independent electrons on a finer mesh, with the empty bands raised by HSE06's shift. Tauc's line is fitted where α is 30,000 to 200,000 per cm, and no gap is given where it ends well below the cells' lowest transitions. The index is at 633 nm, from ε∞ in a finite field, with that spectrum's dispersion.", "check_against_measurements": {"summary": "Against measurements on dense films and bulk glasses of oxides and oxynitrides, this method's mean error, and its root-mean-square error in a change, were: density 1% low and 5% (45 cases); Young's modulus 18% low and 21% (29 cases); index 1% high and 3% (34 cases); dielectric constant κ 3% low and 37% (76 cases); Tauc gap 13% low and 23% (31 cases, and 1 with no value). Over amorphous materials of all sorts, they were 1% high and 2% for 50 bond lengths, and 1% high and 13% for 53 coordination numbers. No formation energy or thermal conductivity was compared.", "properties": {"density": {"bar": "met", "least_change_taken_as_resolved": "12%"}, "Young's modulus": {"bar": "missed, with an error in a change of 21% (23% among films), against a bar of 11% and 64% for predicting no change", "least_change_taken_as_resolved": "26%"}, "refractive index": {"bar": "missed, with an error in a change of 4.1% among films, against a bar of 3.5% and 19% for predicting no change", "least_change_taken_as_resolved": "7%"}, "dielectric constant κ": {"bar": "missed, with an error in a change of 37% (45% among films), against a bar of 15% and 90% for predicting no change", "least_change_taken_as_resolved": "57%"}, "Tauc gap": {"bar": "missed, with an error in a change of 23%, against a bar of 9% and 39% for predicting no change", "least_change_taken_as_resolved": "26%"}, "mean bond length": {"bar": "missed, with an error in a change of 2.7% among films, against a bar of 2% and 22% for predicting no change", "least_change_taken_as_resolved": "4%"}, "mean coordination number": {"bar": "missed, with an error in a change of 13% (15% among films), against a bar of 10% and 69% for predicting no change", "least_change_taken_as_resolved": "17%"}}}, "known_limit": "In the comparison with measurements, five of nine films with much La or Zr had a calculated κ of 1.6 to 1.8 times the measured one, though two of LaLuO₃ had a third too little. So a rise in κ that comes from adding either may not be real.", "atoms_in_the_cell": {"Hf": 18, "O": 66, "Zr": 15}, "density_g_per_cm3": 7.642, "youngs_modulus_gpa": 143.239, "mean_coordination": 6.424, "mean_bond_length_angstrom": 2.125, "formation_energy_ev_per_atom": -3.689, "static_dielectric_constant": 20.57, "refractive_index": 2.135, "tauc_gap_ev": 5.147, "bulk_modulus_gpa": 115.062, "shear_modulus_gpa": 55.411, "electronic_dielectric_constant": 4.412, "hse06_gap_between_levels_at_gamma_ev": 5.045, "failures": [], "structure_from_the_learned_potential": {"cubic_cell_side_angstrom": 10.729, "positions_angstrom": {"Hf": [[2.284, 10.646, 2.301], [6.375, 4.084, 8.711], [4.13, 7.241, 8.137], [2.828, 7.836, 3.893], [4.047, 5.171, 0.104], [9.093, 9.5, 4.611], [2.018, 3.191, 1.772], [7.23, 7.231, 8.825], [0.179, 8.855, 0.177], [8.654, 4.393, 0.446], [4.543, 2.273, 3.303], [5.399, 5.344, 2.887], [9.272, 5.253, 6.703], [9.463, 10.187, 8.258], [6.22, 7.517, 5.622], [5.554, 9.845, 3.36], [8.032, 7.057, 2.309], [7.792, 1.883, 3.144]], "O": [[2.081, 3.805, 8.554], [0.411, 6.976, 10.534], [9.556, 5.783, 1.793], [6.216, 2.042, 7.808], [2.364, 9.664, 0.208], [5.428, 5.978, 9.101], [10.305, 4.323, 9.82], [5.39, 3.867, 4.314], [3.751, 0.474, 3.865], [3.749, 9.029, 2.385], [0.396, 9.987, 1.821], [7.067, 5.362, 1.536], [9.575, 1.439, 8.291], [5.949, 8.434, 7.521], [6.769, 6.498, 3.935], [4.073, 4.115, 1.861], [7.174, 9.209, 4.827], [4.256, 0.936, 9.522], [3.435, 1.608, 1.575], [7.647, 4.079, 7.142], [3.215, 6.873, 10.035], [9.027, 8.28, 0.958], [6.176, 0.94, 3.958], [4.222, 9.068, 9.11], [4.677, 8.627, 4.721], [2.75, 3.138, 3.793], [3.512, 2.379, 6.027], [1.627, 7.239, 2.43], [0.68, 2.077, 0.128], [9.413, 7.747, 3.706], [4.098, 0.294, 7.165], [9.206, 0.362, 3.491], [7.759, 6.743, 6.821], [7.33, 3.057, 10.25], [4.671, 6.43, 6.356], [7.913, 0.674, 1.414], [10.205, 3.45, 6.965], [9.951, 5.143, 4.886], [3.819, 6.018, 3.991], [7.793, 0.048, 7.037], [10.039, 9.323, 6.411], [1.003, 1.557, 2.613], [0.595, 9.313, 8.841], [1.809, 4.59, 5.796], [6.839, 0.245, 9.714], [8.483, 2.461, 4.944], [6.265, 8.158, 10.423], [4.772, 3.42, 9.954], [8.424, 8.751, 9.109], [2.315, 9.374, 6.923], [0.919, 1.433, 5.515], [1.854, 1.266, 8.199], [9.099, 2.905, 1.825], [7.9, 5.48, 9.479], [1.208, 7.222, 5.024], [2.241, 6.738, 7.768], [4.693, 6.645, 1.393], [9.667, 10.512, 10.429], [0.739, 4.271, 2.957], [4.65, 4.149, 7.433], [5.429, 10.411, 1.115], [1.867, 9.72, 4.159], [10.477, 6.433, 7.77], [6.865, 8.73, 2.264], [6.135, 2.548, 1.992], [2.127, 4.657, 0.285]], "Zr": [[3.776, 4.489, 5.584], [10.099, 1.046, 1.361], [7.574, 9.655, 0.425], [5.878, 10.626, 7.995], [1.19, 5.706, 9.357], [0.18, 6.177, 3.276], [8.216, 2.139, 6.853], [5.742, 1.609, 0.173], [2.574, 0.402, 5.625], [0.875, 7.935, 6.827], [2.594, 10.265, 8.879], [0.429, 2.68, 8.87], [4.336, 8.485, 0.464], [0.682, 3.326, 4.893], [3.734, 2.429, 8.053]]}}, "structure_relaxed_by_dft": {"cubic_cell_side_angstrom": 10.699, "positions_angstrom": {"Hf": [[2.274, 10.614, 2.308], [6.353, 4.066, 8.679], [4.102, 7.244, 8.094], [2.829, 7.804, 3.878], [4.024, 5.162, 0.091], [9.077, 9.488, 4.596], [2.015, 3.192, 1.759], [7.2, 7.213, 8.793], [0.189, 8.825, 0.196], [8.628, 4.385, 0.433], [4.511, 2.266, 3.339], [5.396, 5.304, 2.864], [9.235, 5.237, 6.68], [9.448, 10.153, 8.241], [6.207, 7.501, 5.595], [5.541, 9.833, 3.361], [8.001, 7.041, 2.288], [7.774, 1.91, 3.136]], "O": [[2.091, 3.785, 8.535], [0.411, 6.95, 10.503], [9.515, 5.761, 1.777], [6.191, 2.033, 7.792], [2.349, 9.641, 0.227], [5.41, 5.967, 9.048], [10.267, 4.293, 9.781], [5.377, 3.866, 4.319], [3.75, 0.45, 3.867], [3.742, 9.007, 2.39], [0.383, 9.954, 1.846], [7.027, 5.356, 1.495], [9.542, 1.432, 8.285], [5.928, 8.409, 7.493], [6.744, 6.475, 3.911], [4.046, 4.099, 1.846], [7.154, 9.19, 4.806], [4.21, 0.942, 9.512], [3.443, 1.596, 1.587], [7.616, 4.06, 7.109], [3.212, 6.867, 9.988], [9.004, 8.26, 0.955], [6.174, 0.954, 3.963], [4.238, 9.058, 9.107], [4.658, 8.605, 4.715], [2.725, 3.134, 3.783], [3.545, 2.349, 5.981], [1.614, 7.248, 2.402], [0.7, 2.063, 0.126], [9.376, 7.738, 3.693], [4.098, 0.285, 7.153], [9.18, 0.382, 3.482], [7.738, 6.722, 6.789], [7.291, 3.045, 10.232], [4.646, 6.419, 6.321], [7.881, 0.685, 1.429], [10.172, 3.43, 6.945], [9.912, 5.132, 4.862], [3.804, 5.991, 3.961], [7.788, 0.05, 7.003], [10.021, 9.293, 6.389], [1.003, 1.558, 2.614], [0.597, 9.274, 8.82], [1.788, 4.549, 5.795], [6.804, 0.255, 9.697], [8.532, 2.491, 4.915], [6.26, 8.119, 10.409], [4.753, 3.413, 9.932], [8.393, 8.735, 9.084], [2.366, 9.288, 6.934], [0.916, 1.413, 5.498], [1.845, 1.24, 8.126], [9.081, 2.911, 1.809], [7.886, 5.459, 9.429], [1.224, 7.18, 5.009], [2.229, 6.676, 7.733], [4.665, 6.624, 1.39], [9.642, 10.479, 10.407], [0.736, 4.272, 2.93], [4.641, 4.143, 7.409], [5.41, 10.384, 1.128], [1.853, 9.684, 4.165], [10.437, 6.414, 7.746], [6.839, 8.712, 2.257], [6.106, 2.577, 2.015], [2.108, 4.655, 0.286]], "Zr": [[3.754, 4.502, 5.569], [10.073, 1.041, 1.369], [7.552, 9.642, 0.424], [5.872, 10.598, 7.974], [1.175, 5.681, 9.321], [0.173, 6.173, 3.261], [8.213, 2.131, 6.82], [5.696, 1.621, 0.204], [2.569, 0.379, 5.631], [0.875, 7.902, 6.814], [2.599, 10.242, 8.885], [0.44, 2.658, 8.833], [4.34, 8.459, 0.476], [0.647, 3.304, 4.864], [3.732, 2.415, 8.014]]}}, "run_times": ["melt and quench on the learned potential PET-MAD-S 1.6, 6 runs (99 to 102 atoms): 3,356 to 3,917 s each on 4 vCPUs (Intel Xeon).", "r²SCAN+rVV10 relaxation in VASP, 6 runs (99 to 102 atoms): 248 to 521 s each on 16 vCPUs (AMD EPYC, Intel Xeon).", "r²SCAN response to a field in VASP, 4 runs (99 to 102 atoms): 916 to 1,158 s each on 16 vCPUs (Intel Xeon).", "r²SCAN+rVV10 force constants in VASP, 4 runs (99 to 102 atoms): 535 to 755 s each on 16 vCPUs (AMD EPYC, Intel Xeon).", "r²SCAN+rVV10 elastic constants in VASP, 5 runs (99 to 102 atoms): 975 to 1,605 s each on 16 vCPUs (AMD EPYC, Intel Xeon).", "HSE06 levels in VASP, 4 runs (99 to 102 atoms): 173 to 360 s each on 16 vCPUs (AMD EPYC, Intel Xeon).", "r²SCAN optical spectrum in VASP, 4 runs (99 to 102 atoms): 589 to 939 s each on 16 vCPUs (AMD EPYC, Intel Xeon).", "r²SCAN+rVV10 elastic constants in VASP, with no result: 1,509 s on 16 vCPUs (AMD EPYC)."]}